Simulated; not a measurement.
{"formula": "Bi2SbAs", "space_group": "R3m", "property": "Bader charges", "method": {"name": "r²SCAN+rVV10, with Bader's analysis of the density", "program": "our DFT code", "known_error": "In our tests on over 100 crystals, our DFT code's and VASP's mean charges of an element differed by 0.01 e in the median, and by about 0.3 e at most, in perchlorates, where our DFT code's match a calculation with all the electrons."}, "notes": ["Sites are numbered by element in the order of the structure's list, and are given only where an element's atoms differ by 0.05 e or more.", "A Bader charge is not an oxidation state: in a salt it's usually smaller, and in an alloy it also counts how the atoms share the space.", "Our own script averages the atoms' charges, and gives any maximum of the density on a bond between two like atoms of a non-metal or metalloid to those atoms.", "Electrons between the atoms, as in an electride, count as an atom's unless the density has a maximum there.", "The values leave out spin–orbit coupling."], "structure": {"cell": {"a": 4.195, "c": 25.155}, "sites": [["Bi", "3a", 0, 0, 0], ["Bi", "3a", 0, 0, 0.1831], ["Sb", "3a", 0, 0, 0.3999], ["As", "3a", 0, 0, 0.5743]], "relaxed_in": "r²SCAN+rVV10", "starting_structure": "a calculated one from the Alexandria database"}, "values": {"mean_charges_e": {"Bi": 0.37, "Sb": -0.22, "As": -0.52}, "charges_of_unlike_sites_e": {"Bi1": 0.28, "Bi2": 0.46}, "mean_basin_volumes_Å3": {"Bi": 31.8, "Sb": 36.1, "As": 28.1}}, "ground_state": {"method": "r²SCAN+rVV10", "program": "our DFT code", "energy_above_hull_meV_per_atom": 59, "magnetic_order": "none"}, "run_times": {"this_property": ["Our DFT code, r²SCAN+rVV10 single point with Bader charges (4 atoms, 2,048 k-points): 37 s on 4 vCPUs (AMD EPYC)."]}}